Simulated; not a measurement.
{"material": "TiCu₂Al on SiGe(001)", "family": "metallic compounds on silicon and germanium", "design": {"semiconductor": "SiGe", "face": "(001)", "contact": "TiCu2Al"}, "name": "TiCu₂Al on SiGe(001)", "semiconductor": "SiGe", "semiconductor_face": "(001)", "contact": "TiCu2Al", "contact_structure": "relaxed from COD 1541231", "contact_space_group": "Fm-3m", "spin": "none, so any magnetic order is left out", "terminating_element": null, "segregated_element": null, "method": "Periodic cells of alternating semiconductor and contact, each with two interfaces and its own orientation of the contact, which takes the strain. The learned potential PET-MAD chose each cell's endings and arrangement. Our DFT code then relaxed all but the semiconductor's middle in r²SCAN (PAW, 480 eV). A barrier joins r²SCAN's Fermi level to the bulk's HSE06 band edges through the electrostatic potential in that middle, with spin–orbit coupling in the valence edge. It and the interface energy are means of the cell's two interfaces. The interface energy is against the bulk semiconductor and the strained contact, whose strain energy is the learned potential's, at the chemical potentials given, which are in the middle of any range that is left free, and against the pure element for any added atoms. That with no reservoir has each cell at the potentials that favour it least, of those that the two crystals allow. A relaxation has settled once its forces are under 0.12 eV/Å and the next step promises under 0.03 eV, or once they are under 0.35 eV/Å and two steps have gained under 0.03 eV.", "check_against_measurements": {"summary": "This method failed its comparison with measurements on such contacts. Against published barriers of 12 compound contacts on Si and Ge, half of them sputtered nitrides and most with one reading, it was 0.30 eV off (root mean square). The difference between two contacts was 0.36 eV off, which is worse than the 0.26 eV of predicting none, and had the right sign in only 7 of 18 pairs that differ by 0.2 eV or more. Three of the nitrides, including the worst miss, had an amorphous layer at the interface, which the calculation lacks, but it fails without them too. SiGe and interface energies are unchecked. So these values are this method's, and aren't known to be a real contact's.", "properties": {}}, "notes": ["with one cell, the barrier is that of the arrangement found, and another search could give a different one", "every interface is clean and at 0 K; the search lets the outer 3 to 4 Å of each crystal mix, which for a reactive metal can take up most or all of the contact, as that may be only 11 Å thick", "the search is short and can miss the lowest arrangement, and the barriers have no image lowering or band bending", "the k-mesh is shifted to leave out the zone's centre, so states at a band's very edge aren't sampled; a negative barrier means that the Fermi level lies in the band, and its size is rough", "VASP supplied the band edges' small steps from the k-mesh to the true extrema, and the spin–orbit shift", "SiGe is an ordered crystal, which stands for the alloy with equal parts"], "electron_barrier_eV": 0.33, "hole_barrier_eV": 0.7, "hse06_band_gap_eV": 1.03, "interface_energy_J_per_m2": 1.14, "interface_energy_with_no_reservoir_J_per_m2": 1.73, "values_are": "means over the cells", "cells_without_a_result": 0, "barrier_standard_error_eV": 0.14, "barrier_standard_error_is": "from the 0.14 eV by which such a contact's cells usually scatter", "chemical_potentials_against_the_elements_eV": {"Si": 0.01, "Ge": 0.01, "Ti": -0.46, "Cu": -0.22, "Al": -0.46}, "cells": [{"contact_face": "(100)", "contact_strains_percent": [3.6, 3.6], "area_angstrom2": 76.9, "formula": "Al20Cu32Ge40Si42Ti24", "electron_barrier_eV": 0.33, "hole_barrier_eV": 0.7, "interface_energy_J_per_m2": 1.14, "depth_of_the_deepest_atom_whose_bonding_differs_from_the_bulks_angstrom": 4.2, "k_mesh": [4, 4, 1], "largest_force_eV_per_angstrom": 0.088, "relaxation_settled": true, "thickest_mixed_layer_angstrom": 1.5, "contact_atoms": 76, "contact_atoms_over_3.6_angstrom_from_the_semiconductors": 47, "structure_from_the_learned_potential": {"lattice_angstrom": [[3.921, 7.841, 0.0], [-7.841, 3.921, 0.0], [-2.346, 4.808, 36.18]], "species": ["Ti", "Ti", "Ti", "Ti", "Al", "Al", "Al", "Al", "Cu", "Cu", "Cu", "Cu", "Cu", "Cu", "Cu", "Cu", "Al", "Al", "Al", "Al", "Ti", "Ti", "Ti", "Ti", "Si", "Si", "Si", "Ti", "Ge", "Ge", "Ge", "Ti", "Ge", "Ge", "Si", "Si", "Si", "Si", "Si", "Ge", "Ge", "Ge", "Ge", "Ge", "Si", "Si", "Si", "Si", "Si", "Ge", "Ge", "Ge", "Ge", "Ge", "Si", "Si", "Si", "Si", "Si", "Ge", "Ge", "Ge", "Ge", "Ge", "Si", "Si", "Si", "Si", "Si", "Ge", "Ge", "Ge", "Ge", "Ge", "Si", "Si", "Si", "Si", "Si", "Ge", "Ge", "Ge", "Ge", "Ge", "Si", "Si", "Si", "Si", "Si", "Ge", "Ge", "Ge", "Ge", "Ge", "Si", "Si", "Si", "Si", "Si", "Ge", "Ge", "Ge", "Ge", "Ti", "Ge", "Ti", "Si", "Si", "Si", "Si", "Ti", "Ti", "Ti", "Ti", "Al", "Al", "Al", "Al", "Cu", "Cu", "Cu", "Cu", "Cu", "Cu", "Cu", "Cu", "Al", "Al", "Al", "Al", "Ti", "Ti", "Ti", "Ti", "Cu", "Cu", "Cu", "Cu", "Cu", "Cu", "Cu", "Cu", "Ti", "Al", "Ti", "Al", "Ti", "Al", "Ti", "Al", "Cu", "Cu", "Cu", "Cu", "Cu", "Cu", "Cu", "Cu"], "cartesian_positions_angstrom": [[3.322, 6.791, -15.873], [1.452, 2.744, -15.862], [-0.626, 8.786, -15.815], [-2.385, 4.772, -15.797], [-3.526, 7.836, -15.793], [0.43, 5.874, -15.773], [-1.393, 1.927, -15.778], [-5.384, 3.831, -15.762], [1.348, 7.969, -14.501], [-4.292, 5.77, -14.484], [-1.674, 6.861, -14.456], [-3.396, 2.832, -14.411], [2.272, 4.708, -14.419], [-2.558, 9.853, -14.316], [-0.321, 3.857, -14.315], [-7.291, 4.581, -14.272], [3.028, 6.741, -13.182], [-6.193, 6.432, -13.061], [-0.618, 8.819, -12.954], [-2.322, 4.871, -12.937], [0.258, 6.242, -12.869], [-1.481, 1.862, -12.829], [-3.502, 7.754, -12.716], [-4.82, 3.933, -12.527], [2.094, 4.743, -11.975], [-7.269, 4.237, -11.753], [-0.202, 3.927, -11.755], [1.695, 7.778, -10.915], [-3.877, 5.904, -10.786], [-3.812, 2.155, -10.714], [-3.77, 9.737, -10.646], [-1.723, 7.849, -10.587], [-0.048, 5.859, -10.202], [-0.088, 2.063, -10.194], [-5.749, 5.931, -9.15], [-1.812, 9.839, -9.065], [2.071, 5.82, -9.049], [-2.132, 5.834, -9.01], [-2.103, 1.953, -8.967], [-5.863, 3.978, -7.704], [-1.973, 7.843, -7.626], [1.95, 7.796, -7.616], [-5.84, 7.8, -7.633], [-2.001, 3.913, -7.577], [-0.016, 7.826, -6.243], [-3.961, 3.923, -6.228], [-3.916, 7.849, -6.232], [0.027, 0.006, -6.271], [0.016, 3.925, -6.256], [-3.921, 1.96, -4.852], [-3.921, 5.881, -4.852], [-3.921, 9.802, -4.852], [0.0, 1.96, -4.852], [0.0, 5.881, -4.852], [1.96, 5.881, -3.465], [-1.96, 1.96, -3.465], [-1.96, 5.881, -3.465], [-1.96, 9.802, -3.465], [-5.881, 5.881, -3.465], [1.96, 7.841, -2.079], [-1.96, 3.921, -2.079], [-1.96, 7.841, -2.079], [-5.881, 3.921, -2.079], [1.96, 3.921, -2.079], [-3.921, 7.841, -0.693], [0.0, 0.0, -0.693], [0.0, 3.921, -0.693], [0.0, 7.841, -0.693], [-3.921, 3.921, -0.693], [-3.921, 9.802, 0.693], [0.0, 1.96, 0.693], [0.0, 5.881, 0.693], [-3.921, 1.96, 0.693], [-3.921, 5.881, 0.693], [-1.96, 5.881, 2.079], [-1.96, 9.802, 2.079], [-5.881, 5.881, 2.079], [1.96, 5.881, 2.079], [-1.96, 1.96, 2.079], [-1.96, 7.841, 3.465], [-5.881, 3.921, 3.465], [1.96, 3.921, 3.465], [1.96, 7.841, 3.465], [-1.96, 3.921, 3.465], [0.0, 3.921, 4.852], [0.0, 7.841, 4.852], [-3.921, 3.921, 4.852], [-3.921, 7.841, 4.852], [0.0, 0.0, 4.852], [0.048, 5.871, 6.275], [-3.942, 1.976, 6.178], [-3.927, 5.885, 6.277], [-3.957, 9.78, 6.228], [-0.015, 1.962, 6.242], [-1.933, 5.85, 7.64], [-1.959, 9.701, 7.555], [-2.035, 2.061, 7.632], [2.006, 5.709, 7.726], [-5.916, 5.942, 7.705], [-5.914, 3.82, 8.896], [2.067, 7.801, 8.918], [-1.702, 7.789, 9.022], [-1.792, 4.042, 9.214], [-0.146, 1.918, 9.426], [1.96, 3.839, 9.354], [0.19, 9.537, 9.831], [-4.004, 4.627, 10.117], [0.546, 6.685, 10.572], [-3.691, 11.348, 10.694], [-2.959, 9.012, 10.72], [0.128, 4.216, 11.274], [-4.246, 6.882, 11.381], [2.069, 8.563, 11.657], [-5.326, 3.005, 11.764], [2.621, 5.621, 11.85], [-2.616, 3.581, 11.875], [-6.802, 5.614, 11.908], [-0.961, 8.027, 11.981], [0.763, 6.601, 13.155], [-1.887, 5.819, 13.096], [-3.003, 8.798, 13.168], [-3.804, 11.418, 13.213], [-4.682, 4.962, 13.27], [-5.931, 7.608, 13.301], [-0.864, 2.672, 13.356], [-3.653, 1.799, 13.383], [-3.802, 6.817, 14.61], [0.002, 4.729, 14.624], [-5.734, 2.815, 14.63], [2.072, 8.537, 14.654], [-2.844, 3.836, 14.664], [2.892, 5.701, 14.681], [-6.781, 5.623, 14.699], [-0.957, 7.735, 14.715], [-2.892, 8.765, 16.092], [1.002, 6.689, 16.116], [-4.781, 4.832, 16.092], [-0.931, 2.756, 16.068], [0.124, 9.654, 16.086], [-3.85, 11.517, 16.107], [-1.887, 5.741, 16.099], [-5.831, 7.628, 16.064], [0.081, 4.72, 17.515], [-2.89, 3.762, 17.5], [-3.814, 6.758, 17.524], [-6.818, 5.714, 17.517], [2.028, 8.652, 17.522], [-0.897, 7.683, 17.516], [-1.856, 10.681, 17.51], [-4.844, 9.607, 17.531], [-1.88, 5.658, 18.904], [-5.793, 7.642, 18.978], [0.013, 9.608, 18.959], [-3.886, 11.578, 18.95], [1.119, 6.669, 18.97], [-2.79, 8.71, 18.927], [-0.95, 2.814, 18.939], [-4.862, 4.841, 18.945]]}, "structure_relaxed_in_r2scan": {"lattice_angstrom": [[3.921, 7.841, 0.0], [-7.841, 3.921, 0.0], [-2.381, 4.817, 36.206]], "species": ["Ti", "Ti", "Ti", "Ti", "Al", "Al", "Al", "Al", "Cu", "Cu", "Cu", "Cu", "Cu", "Cu", "Cu", "Cu", "Al", "Al", "Al", "Al", "Ti", "Ti", "Ti", "Ti", "Si", "Si", "Si", "Ti", "Ge", "Ge", "Ge", "Ti", "Ge", "Ge", "Si", "Si", "Si", "Si", "Si", "Ge", "Ge", "Ge", "Ge", "Ge", "Si", "Si", "Si", "Si", "Si", "Ge", "Ge", "Ge", "Ge", "Ge", "Si", "Si", "Si", "Si", "Si", "Ge", "Ge", "Ge", "Ge", "Ge", "Si", "Si", "Si", "Si", "Si", "Ge", "Ge", "Ge", "Ge", "Ge", "Si", "Si", "Si", "Si", "Si", "Ge", "Ge", "Ge", "Ge", "Ge", "Si", "Si", "Si", "Si", "Si", "Ge", "Ge", "Ge", "Ge", "Ge", "Si", "Si", "Si", "Si", "Si", "Ge", "Ge", "Ge", "Ge", "Ti", "Ge", "Ti", "Si", "Si", "Si", "Si", "Ti", "Ti", "Ti", "Ti", "Al", "Al", "Al", "Al", "Cu", "Cu", "Cu", "Cu", "Cu", "Cu", "Cu", "Cu", "Al", "Al", "Al", "Al", "Ti", "Ti", "Ti", "Ti", "Cu", "Cu", "Cu", "Cu", "Cu", "Cu", "Cu", "Cu", "Ti", "Al", "Ti", "Al", "Ti", "Al", "Ti", "Al", "Cu", "Cu", "Cu", "Cu", "Cu", "Cu", "Cu", "Cu"], "cartesian_positions_angstrom": [[3.363, 6.773, -15.868], [1.478, 2.744, -15.856], [-0.58, 8.786, -15.792], [-2.358, 4.769, -15.806], [-3.495, 7.839, -15.788], [0.459, 5.873, -15.77], [-1.36, 1.927, -15.768], [-5.356, 3.824, -15.752], [1.39, 7.964, -14.48], [-4.264, 5.782, -14.485], [-1.647, 6.848, -14.438], [-3.367, 2.82, -14.394], [2.298, 4.705, -14.424], [-2.53, 9.848, -14.29], [-0.274, 3.854, -14.29], [-7.28, 4.564, -14.274], [3.056, 6.734, -13.157], [-6.181, 6.395, -13.043], [-0.566, 8.802, -12.916], [-2.306, 4.855, -12.969], [0.287, 6.231, -12.837], [-1.454, 1.856, -12.803], [-3.498, 7.774, -12.676], [-4.79, 3.952, -12.508], [2.078, 4.718, -12.014], [-7.227, 4.237, -11.737], [-0.22, 3.935, -11.761], [1.692, 7.838, -10.87], [-3.888, 5.888, -10.784], [-3.859, 2.201, -10.71], [-3.84, 9.719, -10.659], [-1.73, 7.839, -10.55], [-0.036, 5.87, -10.166], [-0.083, 2.076, -10.217], [-5.742, 5.959, -9.137], [-1.869, 9.847, -9.05], [2.06, 5.823, -9.012], [-2.144, 5.808, -8.978], [-2.106, 1.975, -8.983], [-5.879, 3.995, -7.706], [-1.997, 7.84, -7.631], [1.938, 7.817, -7.629], [-5.851, 7.808, -7.606], [-2.008, 3.898, -7.562], [-0.028, 7.826, -6.253], [-3.974, 3.92, -6.225], [-3.921, 7.845, -6.221], [0.013, 0.012, -6.275], [0.008, 3.925, -6.241], [-3.921, 1.96, -4.852], [-3.921, 5.881, -4.852], [-3.921, 9.802, -4.852], [0.0, 1.96, -4.852], [0.0, 5.881, -4.852], [1.96, 5.881, -3.465], [-1.96, 1.96, -3.465], [-1.96, 5.881, -3.465], [-1.96, 9.802, -3.465], [-5.881, 5.881, -3.465], [1.96, 7.841, -2.079], [-1.96, 3.921, -2.079], [-1.96, 7.841, -2.079], [-5.881, 3.921, -2.079], [1.96, 3.921, -2.079], [-3.921, 7.841, -0.693], [0.0, 0.0, -0.693], [0.0, 3.921, -0.693], [0.0, 7.841, -0.693], [-3.921, 3.921, -0.693], [-3.921, 9.802, 0.693], [0.0, 1.96, 0.693], [0.0, 5.881, 0.693], [-3.921, 1.96, 0.693], [-3.921, 5.881, 0.693], [-1.96, 5.881, 2.079], [-1.96, 9.802, 2.079], [-5.881, 5.881, 2.079], [1.96, 5.881, 2.079], [-1.96, 1.96, 2.079], [-1.96, 7.841, 3.465], [-5.881, 3.921, 3.465], [1.96, 3.921, 3.465], [1.96, 7.841, 3.465], [-1.96, 3.921, 3.465], [0.0, 3.921, 4.852], [0.0, 7.841, 4.852], [-3.921, 3.921, 4.852], [-3.921, 7.841, 4.852], [0.0, 0.0, 4.852], [0.054, 5.875, 6.272], [-3.951, 1.976, 6.194], [-3.908, 5.879, 6.264], [-3.958, 9.784, 6.222], [0.013, 1.964, 6.234], [-1.925, 5.838, 7.636], [-1.971, 9.707, 7.56], [-2.012, 2.025, 7.586], [2.012, 5.718, 7.721], [-5.878, 5.949, 7.674], [-5.923, 3.837, 8.907], [2.025, 7.801, 8.937], [-1.759, 7.781, 9.045], [-1.792, 4.013, 9.206], [-0.151, 1.902, 9.438], [1.955, 3.828, 9.313], [0.139, 9.611, 9.794], [-3.997, 4.647, 10.135], [0.456, 6.689, 10.549], [-3.702, 11.34, 10.691], [-2.98, 9.025, 10.748], [0.119, 4.196, 11.204], [-4.307, 6.921, 11.33], [2.053, 8.556, 11.592], [-5.342, 2.99, 11.734], [2.589, 5.646, 11.826], [-2.624, 3.563, 11.881], [-6.813, 5.612, 11.912], [-0.963, 8.052, 11.995], [0.758, 6.604, 13.154], [-1.881, 5.807, 13.088], [-2.991, 8.807, 13.178], [-3.822, 11.418, 13.189], [-4.674, 4.956, 13.245], [-5.96, 7.629, 13.276], [-0.861, 2.676, 13.319], [-3.675, 1.816, 13.392], [-3.812, 6.823, 14.592], [-0.005, 4.733, 14.622], [-5.751, 2.826, 14.624], [2.066, 8.539, 14.627], [-2.848, 3.829, 14.665], [2.903, 5.704, 14.678], [-6.777, 5.633, 14.684], [-0.957, 7.731, 14.718], [-2.897, 8.764, 16.083], [0.994, 6.68, 16.101], [-4.782, 4.83, 16.083], [-0.925, 2.754, 16.057], [0.11, 9.664, 16.068], [-3.852, 11.527, 16.093], [-1.897, 5.735, 16.102], [-5.841, 7.638, 16.062], [0.072, 4.727, 17.536], [-2.89, 3.757, 17.514], [-3.819, 6.752, 17.535], [-6.818, 5.721, 17.527], [2.014, 8.644, 17.515], [-0.905, 7.677, 17.529], [-1.868, 10.679, 17.526], [-4.851, 9.612, 17.542], [-1.89, 5.654, 18.944], [-5.799, 7.639, 19.002], [0.006, 9.599, 18.987], [-3.892, 11.6, 18.977], [1.117, 6.676, 19.013], [-2.794, 8.716, 18.961], [-0.943, 2.8, 18.957], [-4.868, 4.845, 18.979]]}}], "notes_on_the_results": {"notes": ["the search could add or remove atoms at the chemical potentials given, as if from a reservoir, and the interface energy includes what that gained; had the two crystals been their only source, with pure elements left over, the same cells would give 1.73 J/m², or less if those elements reacted in turn"]}, "run_times": ["structure search with the learned potential PET-MAD (158 atoms): 1,018 s on 16 vCPUs (AMD EPYC).", "r²SCAN relaxation in our DFT code (158 atoms): 122 s on 16 vCPUs (AMD EPYC).", "r²SCAN single point in our DFT code (158 atoms): 973 s on 16 vCPUs (AMD EPYC)."]}